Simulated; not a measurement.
{"material": "amorphous SiO₂/largely crystalline HfO₂ with an oxide layer of 75% V and 25% Sc", "family": "dipole layers between amorphous silica and largely crystalline hafnia", "design": {"dopant": "V", "codopant": "Sc", "share": 25}, "added_cations_1e14_per_cm2": {"Sc": 1.81, "V": 5.44}, "method": "Learned potentials made this structure. NEP89 quenched the two films, and PET-MAD relaxed them, and then, with every mass set to 25 u, melted the middle of the stack at 5000 K, held it at 3200 K for 4.5 ps, cooled it to 1400 K in 9 ps and then to 100 K, and relaxed it. r²SCAN at 500 eV (PAW, Γ point, dipole correction) then relaxed it for up to 12 steps, towards 0.12 eV/Å. Atoms tagged 0 stayed where the potentials put them, and those tagged 2 moved as one body. The undoped stacks' and crystalline oxides' values were calculated beforehand in the DFT code, with the same PAW files. A threshold shift is the vacuum step of a blank, which is the same stack with a layer of HfO₂, less this stack's.", "check_against_measurements": "This method missed its check: for six elements, differences between mean shifts were 0.32 V off, where 0.25 was allowed and predicting no change gives 0.44. That supports a large change's direction, and not its size. The other quantities are unchecked. Measured with Sc alone, in other stacks: −0.05 V for a whole film of its oxide, with fixed charge taken out (Adachi et al., ECS Transactions 11(4), 157, 2007). No measured shift was compared for V.", "limits": "There is no silicon channel, gate metal or fixed charge, and the layer was put at the interface by hand. The potentials have no explicit long-range electrostatics. PET-MAD's energies favour large dipoles more than r²SCAN's do, so it probably exaggerates differences between layers. The slab's free faces can set its gap. The melt's height is fixed by an assumed volume for each oxide, which the added thickness mostly repeats.", "note": "This is one small glass. Its step scatters from glass to glass by 0.6 to 1.2 V, depending on the layer, so only the mean of many is a prediction. A state's shares are as the DFT code divides it among the atoms, and another division would give other shares.", "zero_of_the_shifts": "The blank only adds HfO₂ to HfO₂, which should shift nothing, yet its vacuum step lies 0.26 ± 0.05 V from that of the stack with no layer, for an unknown cause. So the zero of these shifts is unsure by about that much, and those from the blank were mostly more negative than the measured ones. This layer's mean shift is negative from the blank and positive from the stack with no layer, so the calculation doesn't show which way it moves a threshold.", "threshold_shift_of_all_cells_V": {"mean": -0.127, "standard_error": 0.072, "cells": 121, "mean_from_the_stack_with_no_layer": 0.141}, "r2SCAN": {"vacuum_step_hafnia_less_silica_eV": -1.184, "slab_gap_eV": 2.144, "highest_filled_state_shares": {"Si": 0.0, "O": 0.94, "Hf": 0.05, "Sc": 0.01, "V": 0.0}, "lowest_empty_state_shares": {"Si": 0.0, "O": 0.24, "Hf": 0.03, "Sc": 0.0, "V": 0.72}, "threshold_shift_V": -0.908, "largest_force_left_eV_per_angstrom": 0.1, "dopants": {"Sc": {"effective_coordination_number": 3.85, "oxygen_bond_angstrom": 2.056, "share_of_its_oxygens_on_Si": 0.12, "share_of_its_oxygens_on_Hf": 1.0}, "V": {"effective_coordination_number": 4.17, "oxygen_bond_angstrom": 1.748, "share_of_its_oxygens_on_Si": 0.08, "share_of_its_oxygens_on_Hf": 0.84}}, "Si_O_Si_bridges": 46, "oxygens_on_one_Si": 4, "O_O_bonds": 0}, "structure_from_the_learned_potentials": {"cell_angstrom": [10.5, 10.5, 30.0], "elements": "Si O Si Si Si O O O O Si O O Si O O O O O Si O O Si O O Si Si O Si O Si O O O O Si O O Si O Si O O O Si Si O Si Si Si O Si O O O Si O O O O O O O O Si O O O O O Si O O O Hf Hf Hf Hf Hf Hf O Hf O Hf O O O O O Hf Hf O O O O Hf O O O Hf O O O O O Hf O O O O Hf Hf Hf Hf O O O O O O O O Hf O Hf O O O Hf O O O O Hf O O O O Hf O Hf O O Hf O Sc O V O O O O O V Sc O O O O O V O O O O V O O V O V", "tags": "11110110001110111110001100100110001001000111100100111100011001000011011112122121111121212221122221111212121121221211221111211221112211222222122211111111111111111111111111", "positions_angstrom": [[8.87, 8.691, 11.894], [9.123, 10.232, 12.226], [6.114, 7.654, 11.9], [2.349, 7.393, 9.663], [8.864, 7.868, 6.5], [10.237, 2.028, 11.949], [1.685, 6.278, 10.65], [5.533, 2.681, 6.838], [7.373, 4.471, 6.198], [2.384, 2.802, 9.053], [3.002, 10.326, 12.648], [9.266, 3.917, 10.473], [5.02, 4.971, 11.906], [10.433, 10.126, 8.729], [4.69, 10.126, 10.542], [8.748, 1.145, 9.96], [8.787, 8.468, 10.31], [3.273, 1.734, 9.868], [7.784, 7.487, 9.514], [9.747, 3.645, 5.549], [7.304, 3.575, 8.642], [9.928, 2.061, 5.929], [5.978, 6.146, 12.455], [10.056, 7.756, 12.382], [4.35, 5.27, 8.958], [6.373, 3.944, 7.348], [2.608, 8.65, 10.641], [0.784, 9.171, 7.716], [3.167, 4.187, 8.838], [1.914, 5.583, 12.111], [0.931, 4.306, 12.101], [6.188, 0.344, 5.819], [8.029, 0.079, 7.664], [1.421, 7.861, 8.402], [0.134, 3.345, 11.11], [2.064, 2.247, 7.59], [4.922, 0.519, 8.172], [6.065, 2.135, 11.974], [10.311, 8.581, 6.58], [8.949, 4.845, 6.33], [3.718, 6.763, 9.037], [1.432, 6.424, 13.416], [7.463, 8.248, 12.656], [8.522, 4.523, 9.194], [4.689, 0.972, 9.7], [1.906, 10.106, 7.033], [2.13, 1.106, 6.457], [8.912, 1.187, 11.576], [5.07, 1.144, 6.672], [5.334, 5.141, 7.689], [3.717, 9.372, 11.568], [4.716, 8.336, 12.312], [5.802, 1.924, 10.381], [7.966, 5.917, 9.763], [7.746, 10.481, 6.059], [3.649, 1.097, 5.873], [9.071, 6.394, 5.825], [5.163, 4.96, 10.301], [5.612, 3.597, 12.452], [9.815, 1.931, 7.558], [0.899, 1.515, 5.458], [5.191, 1.121, 12.883], [9.45, 4.824, 7.888], [9.256, 0.728, 8.497], [8.181, 7.773, 7.985], [7.981, 8.925, 5.619], [3.466, 5.186, 12.312], [7.626, 1.884, 12.236], [8.751, 1.072, 5.342], [10.435, 6.957, 13.741], [6.358, 7.775, 10.277], [1.021, 2.988, 9.832], [0.21, 1.2, 19.005], [7.043, 9.168, 24.229], [3.939, 9.837, 20.738], [8.793, 6.583, 23.13], [5.29, 1.332, 23.128], [3.473, 5.507, 20.341], [5.29, 6.581, 23.132], [8.393, 6.469, 16.633], [6.783, 5.203, 20.472], [7.077, 1.361, 15.818], [6.79, 10.157, 16.976], [5.171, 6.338, 21.055], [1.789, 10.462, 24.599], [5.826, 3.363, 17.38], [0.046, 5.175, 22.651], [1.732, 6.377, 21.054], [0.042, 9.17, 24.23], [1.79, 6.582, 23.135], [0.038, 10.424, 22.646], [1.845, 9.151, 20.48], [2.17, 3.795, 20.734], [3.539, 10.419, 22.644], [0.042, 3.918, 24.232], [7.042, 2.445, 22.84], [1.789, 2.768, 24.656], [4.912, 4.079, 19.952], [5.648, 2.374, 19.134], [1.767, 1.183, 21.0], [7.363, 3.32, 19.906], [8.792, 8.019, 24.657], [8.857, 8.925, 20.351], [5.29, 10.46, 24.601], [7.193, 10.051, 20.402], [0.042, 7.7, 22.84], [1.558, 7.55, 17.13], [8.858, 0.991, 20.95], [8.789, 10.461, 24.605], [3.24, 0.94, 17.124], [8.792, 1.332, 23.13], [3.542, 9.168, 24.228], [10.472, 10.164, 20.401], [1.791, 8.022, 24.658], [2.96, 2.23, 18.782], [3.428, 10.092, 18.817], [7.043, 10.418, 22.644], [3.54, 7.694, 22.843], [5.214, 1.036, 20.746], [0.284, 9.052, 18.592], [6.869, 9.012, 18.642], [8.94, 2.344, 19.005], [0.041, 2.452, 22.837], [0.221, 9.283, 16.462], [10.176, 3.16, 14.809], [7.042, 7.695, 22.841], [8.788, 5.21, 24.602], [8.944, 4.646, 15.824], [8.766, 6.011, 21.012], [1.807, 2.292, 16.381], [5.291, 2.768, 24.654], [3.537, 5.167, 22.648], [0.082, 5.333, 20.572], [10.426, 3.488, 19.87], [7.039, 5.169, 22.646], [3.54, 2.445, 22.841], [5.289, 5.209, 24.604], [3.54, 3.916, 24.232], [8.793, 2.769, 24.658], [1.788, 1.334, 23.126], [0.181, 0.463, 15.296], [5.292, 8.019, 24.655], [7.041, 3.916, 24.23], [1.791, 5.211, 24.611], [8.05, 7.802, 15.265], [10.28, 6.287, 18.762], [2.192, 8.744, 18.698], [2.216, 2.033, 13.775], [5.568, 8.942, 20.935], [8.936, 3.377, 17.378], [10.314, 8.097, 14.906], [9.233, 5.968, 14.149], [0.863, 2.017, 15.015], [8.355, 7.566, 18.53], [6.424, 8.785, 15.651], [0.497, 5.155, 16.323], [7.374, 1.005, 18.797], [7.079, 6.232, 18.93], [3.693, 0.141, 15.189], [1.619, 2.459, 19.846], [7.15, 4.014, 15.097], [2.053, 9.876, 17.01], [8.725, 9.234, 16.76], [4.608, 2.479, 15.076], [6.141, 2.792, 15.791], [5.152, 0.861, 17.617], [2.297, 5.16, 18.523], [1.092, 5.962, 17.634], [3.247, 7.508, 19.174], [3.664, 1.052, 13.816]]}, "structure_after_r2SCAN": {"cell_angstrom": [10.5, 10.5, 30.0], "elements": "Si O Si Si Si O O O O Si O O Si O O O O O Si O O Si O O Si Si O Si O Si O O O O Si O O Si O Si O O O Si Si O Si Si Si O Si O O O Si O O O O O O O O Si O O O O O Si O O O Hf Hf Hf Hf Hf Hf O Hf O Hf O O O O O Hf Hf O O O O Hf O O O Hf O O O O O Hf O O O O Hf Hf Hf Hf O O O O O O O O Hf O Hf O O O Hf O O O O Hf O O O O Hf O Hf O O Hf O Sc O V O O O O O V Sc O O O O O V O O O O V O O V O V", "tags": "11110110001110111110001100100110001001000111100100111100011001000011011112122121111121212221122221111212121121221211221111211221112211222222122211111111111111111111111111", "positions_angstrom": [[8.903, 8.656, 11.912], [9.135, 10.206, 12.206], [6.147, 7.625, 11.886], [2.345, 7.381, 9.667], [8.864, 7.868, 6.5], [10.257, 2.005, 11.945], [1.678, 6.247, 10.633], [5.533, 2.681, 6.838], [7.373, 4.471, 6.198], [2.384, 2.802, 9.053], [3.06, 10.266, 12.721], [9.285, 3.921, 10.476], [5.05, 4.941, 11.882], [10.433, 10.126, 8.729], [4.653, 10.097, 10.529], [8.754, 1.143, 9.96], [8.866, 8.385, 10.332], [3.286, 1.744, 9.87], [7.818, 7.472, 9.516], [9.747, 3.645, 5.549], [7.304, 3.575, 8.642], [9.928, 2.061, 5.929], [6.024, 6.108, 12.422], [10.074, 7.744, 12.47], [4.35, 5.27, 8.958], [6.373, 3.944, 7.348], [2.599, 8.61, 10.686], [0.784, 9.171, 7.716], [3.167, 4.187, 8.838], [1.939, 5.554, 12.092], [0.967, 4.269, 12.1], [6.188, 0.344, 5.819], [8.029, 0.079, 7.664], [1.421, 7.861, 8.402], [0.146, 3.326, 11.11], [2.064, 2.247, 7.59], [4.922, 0.519, 8.172], [6.086, 2.091, 11.982], [10.311, 8.581, 6.58], [8.949, 4.845, 6.33], [3.718, 6.763, 9.037], [1.48, 6.388, 13.408], [7.485, 8.221, 12.649], [8.527, 4.513, 9.195], [4.686, 0.952, 9.705], [1.906, 10.106, 7.033], [2.13, 1.106, 6.457], [8.93, 1.169, 11.575], [5.07, 1.144, 6.672], [5.334, 5.141, 7.689], [3.728, 9.336, 11.591], [4.746, 8.291, 12.296], [5.823, 1.871, 10.389], [7.962, 5.901, 9.76], [7.746, 10.481, 6.059], [3.649, 1.097, 5.873], [9.071, 6.394, 5.825], [5.188, 4.94, 10.279], [5.607, 3.555, 12.438], [9.815, 1.931, 7.558], [0.899, 1.515, 5.458], [5.251, 1.045, 12.886], [9.45, 4.824, 7.888], [9.256, 0.728, 8.497], [8.181, 7.773, 7.985], [7.981, 8.925, 5.619], [3.496, 5.174, 12.275], [7.655, 1.879, 12.242], [8.751, 1.072, 5.342], [10.487, 6.892, 13.783], [6.398, 7.792, 10.271], [1.018, 2.97, 9.824], [0.242, 1.102, 19.08], [7.063, 9.059, 24.309], [3.966, 9.76, 20.808], [8.813, 6.475, 23.21], [5.311, 1.223, 23.208], [3.5, 5.398, 20.415], [5.311, 6.472, 23.212], [8.447, 6.352, 16.689], [6.81, 5.109, 20.547], [7.167, 1.255, 15.884], [6.835, 10.049, 17.04], [5.192, 6.232, 21.129], [1.81, 10.354, 24.679], [5.887, 3.26, 17.416], [0.066, 5.066, 22.731], [1.756, 6.267, 21.131], [0.062, 9.062, 24.31], [1.811, 6.473, 23.215], [0.058, 10.316, 22.726], [1.886, 9.074, 20.547], [2.196, 3.686, 20.811], [3.56, 10.311, 22.724], [0.062, 3.81, 24.312], [7.063, 2.336, 22.92], [1.809, 2.66, 24.736], [4.942, 3.985, 19.987], [5.699, 2.285, 19.186], [1.785, 1.087, 21.082], [7.399, 3.233, 19.96], [8.813, 7.911, 24.737], [8.897, 8.829, 20.418], [5.311, 10.352, 24.681], [7.227, 9.956, 20.469], [0.063, 7.592, 22.92], [1.592, 7.457, 17.209], [8.884, 0.89, 21.025], [8.81, 10.352, 24.685], [3.272, 0.83, 17.21], [8.813, 1.224, 23.21], [3.562, 9.059, 24.308], [10.507, 10.066, 20.478], [1.812, 7.913, 24.738], [2.962, 2.118, 18.856], [3.486, 9.983, 18.876], [7.064, 10.309, 22.724], [3.561, 7.586, 22.923], [5.248, 0.949, 20.798], [0.334, 8.964, 18.659], [6.929, 8.916, 18.708], [8.979, 2.25, 19.069], [0.061, 2.344, 22.917], [0.271, 9.196, 16.509], [10.245, 3.047, 14.858], [7.063, 7.586, 22.921], [8.809, 5.102, 24.682], [9.023, 4.538, 15.873], [8.786, 5.917, 21.089], [1.85, 2.187, 16.455], [5.312, 2.66, 24.734], [3.558, 5.059, 22.728], [0.099, 5.238, 20.654], [10.448, 3.392, 19.959], [7.059, 5.06, 22.726], [3.561, 2.337, 22.921], [5.31, 5.101, 24.684], [3.56, 3.808, 24.312], [8.813, 2.66, 24.738], [1.809, 1.225, 23.206], [0.268, 0.357, 15.314], [5.312, 7.911, 24.735], [7.062, 3.808, 24.31], [1.812, 5.103, 24.691], [8.115, 7.703, 15.34], [10.329, 6.17, 18.836], [2.227, 8.651, 18.757], [2.304, 1.975, 13.838], [5.59, 8.857, 20.991], [8.998, 3.295, 17.444], [10.396, 7.99, 14.986], [9.313, 5.872, 14.194], [0.947, 1.917, 15.063], [8.399, 7.457, 18.606], [6.486, 8.674, 15.722], [0.564, 5.056, 16.387], [7.422, 0.909, 18.852], [7.112, 6.136, 19.006], [3.777, 0.077, 15.267], [1.633, 2.356, 19.923], [7.242, 3.894, 15.125], [2.102, 9.768, 17.071], [8.779, 9.153, 16.818], [4.732, 2.39, 15.039], [6.232, 2.684, 15.832], [5.191, 0.768, 17.665], [2.343, 5.044, 18.592], [1.147, 5.86, 17.705], [3.256, 7.411, 19.243], [3.751, 0.99, 13.889]]}, "run_times": ["melt and quench of 2 cells with the learned potential PET-MAD, 64 runs (170 atoms): 3,135 to 6,532 s each on 4 vCPUs (AMD EPYC).", "r²SCAN relaxation, 127 runs (170 atoms): 95 to 1,466 s each on 16 vCPUs (AMD EPYC, Intel Xeon).", "HSE06 single point, 4 runs (170 atoms): 606 to 835 s each on 16 vCPUs (AMD EPYC)."]}